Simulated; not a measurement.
{"formula": "Sc2(HPO3)3", "space_group": "P6_3/m", "property": "infrared spectrum", "method": {"name": "r²SCAN, from the harmonic vibrations at Γ and the Born charges", "program": "dft", "known_error": "In our tests of r²SCAN on 200 measured infrared and Raman lines of 41 crystals, half of the frequencies were within 1.6% and nine in ten within 7%, soft ones worst, but no intensity was compared with a measurement."}, "notes": ["By symmetry, the optical modes are 10Ag + 7E1g + 10E2g, seen in Raman spectra alone; 6Au + 9E1u, seen in infrared spectra alone; and 7Bg + 10Bu + 7E2u, seen in neither.", "Only a few kinds of bond are examined in naming a mode's motion, so it may also stretch others.", "The lines are at their harmonic, transverse frequencies. Stability away from Γ wasn't calculated. Intensities are areas, averaged over directions and for a mole of the formula as it's written. A relative one has the largest as 100, and is null where symmetry forbids the line. Brackets give the direction of the field that is absorbed. Only the main shares of the kinetic energy are given.", "Harmonic stretches of bonds to H lie several per cent above the real ones.", "The remaining notes are on the crystal's structure and ground state.", "The gap in r²SCAN is typically 20 to 30% too narrow, by our tests."], "caution": "Some of these results are doubtful; see the notes after them.", "structure": {"cell": {"a": 8.375, "c": 7.716}, "sites": [["Sc", "4f", "1/3", "2/3", 0.0459], ["H", "6h", 0.0076, 0.1766, 0.25], ["P", "6h", 0.355, 0.0421, 0.25], ["O", "6h", 0.139, 0.4997, 0.25], ["O", "12i", 0.1511, 0.7118, 0.5853]], "relaxed_in": "r²SCAN", "starting_structure": "a measured one from the Crystallography Open Database"}, "values": {"infrared_active_lines": 15, "strongest_line_cm-1": 1004, "its_intensity_km_per_mol": 3326, "total_intensity_km_per_mol": 13315, "highest_polar_longitudinal_frequency_cm-1": 2502, "lines": [{"frequency_cm-1": 77, "symmetry": "E2u", "relative_intensity": null, "raman_active": false, "kinetic_energy": "O 78%, P 15%"}, {"frequency_cm-1": 78, "symmetry": "E1g", "relative_intensity": null, "raman_active": true, "kinetic_energy": "O 80%, Sc 18%", "motion": "turns HPO₃ groups"}, {"frequency_cm-1": 80, "symmetry": "Bg", "relative_intensity": null, "raman_active": false, "kinetic_energy": "O 72%, Sc 17%", "motion": "turns HPO₃ groups"}, {"frequency_cm-1": 108, "symmetry": "Ag", "relative_intensity": null, "raman_active": true, "kinetic_energy": "O 91%", "motion": "turns HPO₃ groups"}, {"frequency_cm-1": 115, "symmetry": "Bu", "relative_intensity": null, "raman_active": false, "kinetic_energy": "O 69%, P 27%", "motion": "shifts HPO₃ groups"}, {"frequency_cm-1": 118, "symmetry": "E1g", "relative_intensity": null, "raman_active": true, "kinetic_energy": "O 40%, P 30%, Sc 29%", "motion": "shifts HPO₃ groups"}, {"frequency_cm-1": 124, "symmetry": "E2g", "relative_intensity": null, "raman_active": true, "kinetic_energy": "O 50%, Sc 26%, P 22%"}, {"frequency_cm-1": 141, "symmetry": "E2u", "relative_intensity": null, "raman_active": false, "kinetic_energy": "Sc 48%, O 38%"}, {"frequency_cm-1": 151, "symmetry": "Bu", "relative_intensity": null, "raman_active": false, "kinetic_energy": "O 88%"}, {"frequency_cm-1": 174, "symmetry": "Ag", "relative_intensity": null, "raman_active": true, "kinetic_energy": "O 66%, P 33%", "motion": "shifts HPO₃ groups"}, {"frequency_cm-1": 183, "symmetry": "Au (∥ c)", "relative_intensity": 0, "raman_active": false, "kinetic_energy": "O 95%", "motion": "turns HPO₃ groups"}, {"frequency_cm-1": 190, "symmetry": "E2g", "relative_intensity": null, "raman_active": true, "kinetic_energy": "O 55%, P 31%", "motion": "shifts HPO₃ groups"}, {"frequency_cm-1": 193, "symmetry": "Bg", "relative_intensity": null, "raman_active": false, "kinetic_energy": "O 84%"}, {"frequency_cm-1": 209, "symmetry": "E1u (⊥ c)", "relative_intensity": 8, "raman_active": false, "kinetic_energy": "O 68%, P 19%", "motion": "shifts HPO₃ groups"}, {"frequency_cm-1": 217, "symmetry": "E1g", "relative_intensity": null, "raman_active": true, "kinetic_energy": "O 90%", "motion": "turns HPO₃ groups"}, {"frequency_cm-1": 217, "symmetry": "E2g", "relative_intensity": null, "raman_active": true, "kinetic_energy": "O 83%"}, {"frequency_cm-1": 223, "symmetry": "E2u", "relative_intensity": null, "raman_active": false, "kinetic_energy": "O 89%", "motion": "turns HPO₃ groups"}, {"frequency_cm-1": 223, "symmetry": "Ag", "relative_intensity": null, "raman_active": true, "kinetic_energy": "Sc 35%, O 31%, P 31%"}, {"frequency_cm-1": 226, "symmetry": "Au (∥ c)", "relative_intensity": 8, "raman_active": false, "kinetic_energy": "O 75%, Sc 23%", "motion": "turns HPO₃ groups"}, {"frequency_cm-1": 229, "symmetry": "E1u (⊥ c)", "relative_intensity": 0, "raman_active": false, "kinetic_energy": "O 78%, P 17%", "motion": "turns HPO₃ groups"}, {"frequency_cm-1": 241, "symmetry": "Bg", "relative_intensity": null, "raman_active": false, "kinetic_energy": "Sc 64%, O 32%"}, {"frequency_cm-1": 293, "symmetry": "Bu", "relative_intensity": null, "raman_active": false, "kinetic_energy": "O 39%, P 38%, Sc 20%", "motion": "shifts HPO₃ groups"}, {"frequency_cm-1": 349, "symmetry": "E2u", "relative_intensity": null, "raman_active": false, "kinetic_energy": "O 56%, Sc 34%", "motion": "stretches Sc–O"}, {"frequency_cm-1": 351, "symmetry": "E1g", "relative_intensity": null, "raman_active": true, "kinetic_energy": "O 49%, Sc 41%", "motion": "stretches Sc–O"}, {"frequency_cm-1": 358, "symmetry": "Au (∥ c)", "relative_intensity": 34, "raman_active": false, "kinetic_energy": "Sc 45%, O 44%", "motion": "stretches Sc–O"}, {"frequency_cm-1": 366, "symmetry": "E1u (⊥ c)", "relative_intensity": 50, "raman_active": false, "kinetic_energy": "Sc 45%, O 44%", "motion": "stretches Sc–O"}, {"frequency_cm-1": 379, "symmetry": "Ag", "relative_intensity": null, "raman_active": true, "kinetic_energy": "Sc 47%, O 43%", "motion": "stretches Sc–O"}, {"frequency_cm-1": 385, "symmetry": "Bg", "relative_intensity": null, "raman_active": false, "kinetic_energy": "O 65%, P 22%", "motion": "turns HPO₃ groups"}, {"frequency_cm-1": 386, "symmetry": "E2g", "relative_intensity": null, "raman_active": true, "kinetic_energy": "Sc 45%, O 42%"}, {"frequency_cm-1": 416, "symmetry": "Bu", "relative_intensity": null, "raman_active": false, "kinetic_energy": "Sc 68%, O 26%", "motion": "stretches Sc–O"}, {"frequency_cm-1": 447, "symmetry": "E1u (⊥ c)", "relative_intensity": 2, "raman_active": false, "kinetic_energy": "O 58%, P 24%", "motion": "bends HPO₃ groups"}, {"frequency_cm-1": 450, "symmetry": "E2g", "relative_intensity": null, "raman_active": true, "kinetic_energy": "O 67%, P 19%", "motion": "bends HPO₃ groups"}, {"frequency_cm-1": 456, "symmetry": "Bu", "relative_intensity": null, "raman_active": false, "kinetic_energy": "O 74%, P 22%", "motion": "bends HPO₃ groups"}, {"frequency_cm-1": 479, "symmetry": "Ag", "relative_intensity": null, "raman_active": true, "kinetic_energy": "O 59%, P 21%, Sc 17%", "motion": "bends HPO₃ groups"}, {"frequency_cm-1": 500, "symmetry": "E2u", "relative_intensity": null, "raman_active": false, "kinetic_energy": "O 73%, P 15%", "motion": "bends HPO₃ groups"}, {"frequency_cm-1": 517, "symmetry": "Au (∥ c)", "relative_intensity": 11, "raman_active": false, "kinetic_energy": "O 73%, P 22%", "motion": "bends HPO₃ groups"}, {"frequency_cm-1": 521, "symmetry": "E1g", "relative_intensity": null, "raman_active": true, "kinetic_energy": "O 76%", "motion": "bends HPO₃ groups"}, {"frequency_cm-1": 522, "symmetry": "Bg", "relative_intensity": null, "raman_active": false, "kinetic_energy": "O 80%", "motion": "bends HPO₃ groups"}, {"frequency_cm-1": 541, "symmetry": "E1u (⊥ c)", "relative_intensity": 16, "raman_active": false, "kinetic_energy": "O 55%, P 43%", "motion": "bends HPO₃ groups"}, {"frequency_cm-1": 553, "symmetry": "E2g", "relative_intensity": null, "raman_active": true, "kinetic_energy": "O 48%, P 44%", "motion": "bends HPO₃ groups"}, {"frequency_cm-1": 558, "symmetry": "Bu", "relative_intensity": null, "raman_active": false, "kinetic_energy": "P 47%, O 45%", "motion": "bends HPO₃ groups"}, {"frequency_cm-1": 561, "symmetry": "Ag", "relative_intensity": null, "raman_active": true, "kinetic_energy": "O 55%, P 44%", "motion": "bends HPO₃ groups"}, {"frequency_cm-1": 995, "symmetry": "E2g", "relative_intensity": null, "raman_active": true, "kinetic_energy": "O 54%, P 31%", "motion": "stretches P–O"}, {"frequency_cm-1": 1004, "symmetry": "E1u (⊥ c)", "relative_intensity": 100, "raman_active": false, "kinetic_energy": "O 52%, P 34%", "motion": "stretches P–O"}, {"frequency_cm-1": 1014, "symmetry": "Ag", "relative_intensity": null, "raman_active": true, "kinetic_energy": "H 86%", "motion": "bends HPO₃ groups"}, {"frequency_cm-1": 1018, "symmetry": "E1u (⊥ c)", "relative_intensity": 2, "raman_active": false, "kinetic_energy": "H 71%, O 26%", "motion": "bends HPO₃ groups"}, {"frequency_cm-1": 1019, "symmetry": "Bu", "relative_intensity": null, "raman_active": false, "kinetic_energy": "H 88%", "motion": "bends HPO₃ groups"}, {"frequency_cm-1": 1019, "symmetry": "E2g", "relative_intensity": null, "raman_active": true, "kinetic_energy": "H 71%, O 25%", "motion": "bends HPO₃ groups"}, {"frequency_cm-1": 1020, "symmetry": "E1g", "relative_intensity": null, "raman_active": true, "kinetic_energy": "H 84%", "motion": "bends HPO₃ groups"}, {"frequency_cm-1": 1021, "symmetry": "E2u", "relative_intensity": null, "raman_active": false, "kinetic_energy": "H 85%", "motion": "bends HPO₃ groups"}, {"frequency_cm-1": 1025, "symmetry": "Au (∥ c)", "relative_intensity": 8, "raman_active": false, "kinetic_energy": "H 90%", "motion": "bends HPO₃ groups"}, {"frequency_cm-1": 1032, "symmetry": "Bg", "relative_intensity": null, "raman_active": false, "kinetic_energy": "H 88%", "motion": "bends HPO₃ groups"}, {"frequency_cm-1": 1048, "symmetry": "Bu", "relative_intensity": null, "raman_active": false, "kinetic_energy": "O 84%", "motion": "stretches P–O"}, {"frequency_cm-1": 1057, "symmetry": "Ag", "relative_intensity": null, "raman_active": true, "kinetic_energy": "O 66%, P 33%", "motion": "stretches P–O antisymmetrically"}, {"frequency_cm-1": 1069, "symmetry": "E1u (⊥ c)", "relative_intensity": 61, "raman_active": false, "kinetic_energy": "O 75%, P 19%", "motion": "stretches P–O"}, {"frequency_cm-1": 1072, "symmetry": "E2g", "relative_intensity": null, "raman_active": true, "kinetic_energy": "O 75%, P 20%", "motion": "stretches P–O"}, {"frequency_cm-1": 1090, "symmetry": "Ag", "relative_intensity": null, "raman_active": true, "kinetic_energy": "O 86%", "motion": "stretches P–O symmetrically"}, {"frequency_cm-1": 1097, "symmetry": "E1g", "relative_intensity": null, "raman_active": true, "kinetic_energy": "O 61%, P 35%", "motion": "stretches P–O antisymmetrically"}, {"frequency_cm-1": 1097, "symmetry": "E2u", "relative_intensity": null, "raman_active": false, "kinetic_energy": "O 61%, P 35%", "motion": "stretches P–O antisymmetrically"}, {"frequency_cm-1": 1152, "symmetry": "Au (∥ c)", "relative_intensity": 88, "raman_active": false, "kinetic_energy": "O 64%, P 36%", "motion": "stretches P–O antisymmetrically"}, {"frequency_cm-1": 1190, "symmetry": "Bg", "relative_intensity": null, "raman_active": false, "kinetic_energy": "O 59%, P 41%", "motion": "stretches P–O antisymmetrically"}, {"frequency_cm-1": 1205, "symmetry": "Bu", "relative_intensity": null, "raman_active": false, "kinetic_energy": "O 64%, P 34%", "motion": "stretches P–O antisymmetrically"}, {"frequency_cm-1": 2498, "symmetry": "E1u (⊥ c)", "relative_intensity": 13, "raman_active": false, "kinetic_energy": "H 97%", "motion": "stretches P–H"}, {"frequency_cm-1": 2498, "symmetry": "E2g", "relative_intensity": null, "raman_active": true, "kinetic_energy": "H 97%", "motion": "stretches P–H"}, {"frequency_cm-1": 2502, "symmetry": "Bu", "relative_intensity": null, "raman_active": false, "kinetic_energy": "H 97%", "motion": "stretches P–H"}, {"frequency_cm-1": 2506, "symmetry": "Ag", "relative_intensity": null, "raman_active": true, "kinetic_energy": "H 97%", "motion": "stretches P–H"}]}, "ground_state": {"method": "r²SCAN", "program": "dft", "energy_above_hull_meV_per_atom": 8, "magnetic_order": "none"}, "notes_on_the_results": {"notes": ["The second strongest line, at 1152 cm⁻¹, is 88% as strong as the strongest, so a small error could make them change places.", "The Born charges, as means over directions and each element's atoms, are 3.84 for Sc, −0.28 for H, 3.26 for P and −1.85 for O. A line's dipole needn't follow from the mean Born charges, since their principal values run from 2.06 to 4.17 for P and from −3.30 to −0.89 for O."]}, "run_times": {"this_property": ["r²SCAN DFPT Γ-point phonons, permittivity and Born charges with their ground state (34 atoms, 3×3×3 k-mesh, further k-points of its own for the field's response): 59 s on 16 vCPUs (AMD EPYC)."]}}